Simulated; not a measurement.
{"formula": "Ba2YCu3O7", "space_group": "Pmmm", "property": "magnetic ground state among collinear orders", "method": {"name": "r²SCAN", "program": "dft", "known_error": "On oxides and halides that come out as metals without a U in our tests, it told rightly whether a magnet has a net moment or is an antiferromagnet in 25 of 44, and gave moments to 32 of 38 that have no magnetic order."}, "notes": ["The moments are spins alone, and a site's is that within a sphere whose radius is about 0.4 of its atom's shortest bond.", "A label such as Cu2 counts that element's sites, in the structure's order.", "Without a U, r²SCAN can turn an insulating oxide or halide with moments into a metal.", "r²SCAN can give a metal moments that are too large, or that the real one lacks, and can choose the wrong order."], "caution": "Some of these results are doubtful; see the notes after them.", "structure": {"cell": {"a": 3.819, "b": 3.868, "c": 11.639}, "sites": [["Ba", "2q", 0, 0, 0.318], ["Y", "1a", 0, 0, 0], ["Cu", "1h", 0.5, 0.5, 0.5], ["Cu", "2t", 0.5, 0.5, 0.1455], ["O", "1d", 0.5, 0, 0.5], ["O", "2r", 0, 0.5, 0.1221], ["O", "2s", 0.5, 0, 0.1224], ["O", "2t", 0.5, 0.5, 0.3411]], "relaxed_in": "r²SCAN", "starting_structure": "a measured one from the Crystallography Open Database"}, "values": {"magnetic_order": "antiferromagnetic", "kind_of_order_is_decided_in_this_method": true, "net_moment_μB_per_formula_unit": 0.0, "site_moments_μB": {"Cu2": [0.4, -0.4]}, "list_of_orders": [{"order": "the ground state's order (spins opposed in all of the Cu2–Cu2 pairs at 3.39 Å, all at 3.81 Å and all at 3.87 Å)", "energy_meV_per_magnetic_atom": -21}, {"order": "spins opposed in none of the Cu2–Cu2 pairs at 3.39 Å, all at 3.81 Å and all at 3.87 Å", "energy_meV_per_magnetic_atom": -20}, {"order": "parallel spins (0.1 μB on Cu)", "energy_meV_per_magnetic_atom": 0}, {"order": "no moments", "energy_meV_per_magnetic_atom": 0.1}]}, "ground_state": {"method": "r²SCAN", "program": "dft", "energy_above_hull_meV_per_atom": 9}, "notes_on_the_results": {"notes": ["By their coarse meshes of k-points, the list's energies can be several meV off.", "Spins are opposed in all of the Cu2–Cu2 pairs at 3.39 Å and in all at 3.82 Å. The pairs that O bridges at over 140° are Cu–O–Cu at 3.82 Å (164°) and 3.87 Å (164°), all opposed.", "This is the lowest state found from 11 collinear starts. The list's distances and energies, per magnetic atom, are from rougher runs with fewer k-points, on the structure relaxed from parallel spins. With the two compared states relaxed and with the full k-points, this state lies 26 meV per magnetic atom below the state without moments. The list leaves out further states, from +14.8 up. The atoms that count as magnetic here are 2/3 of the Cu."]}}